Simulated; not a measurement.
{"formula": "CdInPS", "space_group": "R3m", "property": "point defect", "of": {"defect": "P vacancy"}, "method": {"name": "r²SCAN+rVV10 supercell at one k-point, searched from several starting structures in PBEsol, corrected for its size, and set against HSE06's band edges", "program": "VASP 6.6.1, with our DFT code for the band edges and the permittivity, and pydefect 0.10.1 for the correction", "known_error": "Seven anion vacancies' levels were 0.6 eV from measured ones on average; formation energies were 0.5 eV off for Schottky and Frenkel pairs, nearly all in halides, and a like calculation of neutral oxygen vacancies was 0.8 eV off."}, "notes": ["Charges from +3 to −1 were calculated, in a supercell of 48 atoms whose images lie 11.0 Å apart. There, at one mean-value k-point, away from Γ, VASP relaxed 14 defect structures with PBEsol, and then, with r²SCAN+rVV10, the best at each charge that the defect held. A relaxation stops, often at its first step in the second functional, once it is predicted to gain under 4 meV more in the first or 8 meV in the second, and that gain is counted. One that runs out of steps may have up to 50 meV left. The size correction (after Kumagai and Oba) uses a static permittivity of 10.6 to 10.8 by axis.", "The remaining notes are on the crystal's structure and ground state.", "The gap in r²SCAN+rVV10 is typically 20 to 30% too narrow, by our tests."], "caution": "Some of these results are doubtful; see the notes after them.", "values": {"host_band_gap_eV": 1.58, "stable_charges": [3, 1, 0, -1], "further_charges_may_be_stable": true, "transition_levels": [{"charges": "+3/+1", "above_valence_band_eV": 0.2, "below_conduction_band_eV": 1.38}, {"charges": "+1/0", "above_valence_band_eV": 1.03, "below_conduction_band_eV": 0.55}, {"charges": "0/-1", "above_valence_band_eV": 1.22, "below_conduction_band_eV": 0.36}], "formation_energy_with_fermi_level_at_valence_band_top_eV": {"+3": 0.76, "+2": 1.22, "+1": 1.15, "0": 2.18, "-1": 3.4}, "formation_energy_with_fermi_level_in_mid_gap_eV": 1.94, "growth_for_these_energies": {"favours_the_defect": "most", "chemical_potentials_from_elements_at_0_K_eV": {"P": -0.7}, "in_equilibrium_with": ["the phases into which the crystal would decompose, in its place", "elemental In", "solid InP from the Materials Project"]}, "opposite_growth": {"chemical_potentials_from_elements_at_0_K_eV": {"P": 0.0}, "in_equilibrium_with": ["the phases into which the crystal would decompose, in its place", "elemental P"], "adds_to_formation_energy_eV": 0.7}, "unpaired_electrons": {"+3": 0, "+1": 0, "0": 1, "-1": 0}, "capture_of_a_carrier": {"charge_before": 0, "captures": "hole", "zero_phonon_line_eV": 1.03, "relaxation_energy_eV": 0.46, "mean_phonon_energy_meV": 15, "huang_rhys_factor": 30.0, "classical_barrier_to_nonradiative_capture_eV": 0.17, "emission_peak_if_radiative_eV": 0.57, "emission_width_at_300_K_eV": 0.37}}, "structure": {"cell": {"a": 4.148, "c": 20.371}, "sites": [["Cd", "3a", 0, 0, 0], ["In", "3a", 0, 0, 0.4966], ["P", "3a", 0, 0, 0.1242], ["S", "3a", 0, 0, 0.6208]], "relaxed_in": "r²SCAN+rVV10", "starting_structure": "a calculated one, made by putting other elements into a structure from the Materials Project or the Crystallography Open Database and relaxing it with the learned potential PET-OMat"}, "ground_state": {"method": "r²SCAN+rVV10", "program": "our DFT code", "energy_above_hull_meV_per_atom": 12, "magnetic_order": "none"}, "notes_on_the_results": {"notes": ["Aligned by the mean electrostatic potential, HSE06's valence-band top lies 0.25 eV below r²SCAN+rVV10's, and its conduction-band bottom 0.19 eV above r²SCAN+rVV10's, whose gap is 1.14 eV with the supercell's settings. Unless it is said below, a deep level stays put while those edges move, so its depth changes by that edge's shift.", "The level (+3/+1) takes more than one electron at once (negative U), and there the charge +2 lies 0.26 eV higher.", "At a charge of +3, its 3 nearest In (at first 2.52 Å away) move about 0.6 Å outwards, and its nearest Cd (at first 2.53 Å away) moves about 0.7 Å outwards. At a charge of +1, its 3 nearest In (at first 2.52 Å away) move by up to 0.6 Å outwards and 0.5 Å inwards, and its nearest Cd (at first 2.53 Å away) moves about 0.65 Å outwards. At a charge of 0, with one unpaired electron and 51% of the atoms' spin on two In, its 3 nearest In (at first 2.52 Å away) move by 0.3 to 0.6 Å inwards, and its nearest Cd (at first 2.53 Å away) moves about 0.65 Å outwards. At a charge of −1, its 3 nearest In (at first 2.52 Å away) move by 0.3 to 0.8 Å inwards, and its nearest Cd (at first 2.53 Å away) moves about 0.6 Å outwards.", "These energies put the crystal 12 meV per atom above its competing phases of other formulas, which is within the functional's error, so it is taken as level with them, which narrows the chemical potentials' range or fixes them.", "At a charge of 0 the defect can capture a hole from the valence-band top, which frees 1.03 eV. The atoms then move, by 10.6 amu^½ Å in mass-weighted distance, and give 0.46 eV to phonons, so the emission peaks at 0.57 eV. Of that relaxation, 0.07 eV is the correction for the cell's size, mostly for the ions' polarisation beyond it. The motion and its forces are only those within the cell. By the forces that set off that motion, the phonons' mean energy is 15 meV, and so the Huang–Rhys factor is 30. That makes the band 0.20 eV wide at half its height in the cold, and 0.37 eV at 300 K. The two states' parabolas cross 0.17 eV up, which is the classical barrier to capture without light. Any error in HSE06's gap passes into these energies. Stiff modes rule the phonons' mean energy, so the Huang–Rhys factor is a lower bound. In our tests in GaN, this method's emission peaks were 0.15 to 0.9 eV too low.", "That near the valence-band top, and at so high a charge, (+3/+1) may not lie in the gap at all, given the error of the correction for the cell's size.", "With the Fermi level at the valence-band top, S on P's site and a distant vacancy of S together cost 1.3 eV less, so there this vacancy may turn into such a pair.", "The level (+3/+1) lies inside r²SCAN's own valence band, and would leave the gap if it moved with that edge to HSE06's. The charge 0 is stable by only 0.10 eV, which is within this method's error, so it may not be stable at all."]}, "run_times": {"this_property": ["Our DFT code, r²SCAN single point, 2 runs (4 atoms): 5 s (108 k-points) and 9 s (392 k-points) on 4 vCPUs (AMD EPYC).", "Our DFT code, r²SCAN single point with band energies, 2 runs (4 atoms, 108 k-points): 5 s (bands at 3 k-points) and 8 s (bands at 68 k-points) on 4 vCPUs (AMD EPYC).", "Our DFT code, HSE06 single point (4 atoms, 196 k-points): 12 s on 16 vCPUs (AMD EPYC).", "Our DFT code, r²SCAN single point with band energies (4 atoms, 196 k-points, bands at 4 k-points): 5 s on 4 vCPUs (AMD EPYC 9R45).", "Our DFT code, r²SCAN DFPT Γ-point phonons, permittivity and Born charges with their ground state (4 atoms, 256 k-points, 864-point k-mesh for the density and further k-points of its own for the field's response): 62 s on 4 vCPUs (Intel Xeon 6975P-C).", "pydefect, finite-size charge corrections, 17 runs: 2 to 4 s each on 4 vCPUs (AMD EPYC), summing to 43 s.", "Its runs, timed or not, include those on the perfect crystal, and any on an element, but not those behind its hull of competing phases."]}}